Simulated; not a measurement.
{"formula": "HgZn2S3", "space_group": "Fdd2", "property": "point defect", "of": {"defect": "interstitial H"}, "method": {"name": "r²SCAN supercell at one k-point, searched from several starting structures in PBEsol, corrected for its size, and set against HSE06's band edges", "program": "VASP 6.6.1, with our DFT code for the band edges and the permittivity, and pydefect 0.10.1 for the correction", "known_error": "Hydrogen's levels were 0.07 eV from measured ones on average in eight semiconductors; formation energies were 0.5 eV off for Schottky and Frenkel pairs, nearly all in halides, and a like calculation of neutral oxygen vacancies was 0.8 eV off."}, "notes": ["Charges from +1 to −1 were calculated, in a supercell of 72 atoms whose images lie 11.1 Å apart. There, at one mean-value k-point, away from Γ, VASP relaxed eleven defect structures with PBEsol, and then, with r²SCAN, the best at each charge that the defect held. A relaxation stops, often at its first step in the second functional, once it is predicted to gain under 4 meV more in the first or 8 meV in the second, and that gain is counted. One that runs out of steps may have up to 50 meV left. The size correction (after Kumagai and Oba) uses a static permittivity of 11.5 to 12.2 by axis.", "H₂ is taken as no richer than at 1000 K and 1 bar, and all else is at 0 K. Steam and hydrogen's other gaseous compounds are counted only as solids at 0 K, so in a crystal that hydrogen reduces easily the true formation energy is higher.", "The remaining notes are on the crystal's structure and ground state.", "The gap in r²SCAN is typically 20 to 30% too narrow, by our tests."], "caution": "Some of these results are doubtful; see the notes after them.", "values": {"host_band_gap_eV": 2.11, "stable_charges": [1, -1], "further_charges_may_be_stable": true, "transition_levels": [{"charges": "+1/-1", "above_valence_band_eV": 2.06, "below_conduction_band_eV": 0.04}], "formation_energy_with_fermi_level_at_valence_band_top_eV": {"+1": 0.12, "-1": 4.25}, "formation_energy_with_fermi_level_in_mid_gap_eV": 1.17, "growth_for_these_energies": {"favours_the_defect": "most", "chemical_potentials_from_elements_at_0_K_eV": {"H": -0.71}, "in_equilibrium_with": ["H₂ gas at 1000 K and 1 bar"]}}, "structure": {"cell": {"a": 7.88, "b": 23.652, "c": 11.056}, "sites": [["Hg", "16b", 0.0033, 0.1707, 0], ["Zn", "8a", 0, 0, 0.4993], ["Zn", "8a", 0, 0, 0.9994], ["Zn", "16b", 0.0003, 0.165, 0.4996], ["S", "16b", 0.0012, 0.2584, 0.1338], ["S", "16b", 0.0161, 0.4207, 0.6224], ["S", "16b", 0.0174, 0.0824, 0.617]], "relaxed_in": "r²SCAN", "starting_structure": "a calculated one from the Alexandria database"}, "ground_state": {"method": "r²SCAN", "program": "our DFT code", "energy_above_hull_meV_per_atom": 21, "magnetic_order": "none"}, "notes_on_the_results": {"notes": ["Aligned by the mean electrostatic potential, HSE06's valence-band top lies 0.41 eV below r²SCAN's, and its conduction-band bottom 0.23 eV above r²SCAN's, whose gap is 1.46 eV with the supercell's settings. These values leave out spin–orbit coupling, which hardly changes the ground state's gap. Unless it is said below, a deep level stays put while those edges move, so its depth changes by that edge's shift.", "The level (+1/−1) takes more than one electron at once, but there the charge 0 lies 0.02 eV higher by a hydrogen-like estimate, so near that a negative U isn't shown.", "At a charge of +1, it has 1 S at 1.35 Å. At a charge of −1, it has 1 Hg at 1.86 Å and 1 Zn at 1.87 Å.", "The level (+1/−1) lies so near the conduction-band bottom that the charge −1 may not be stable. Only its likeliest places were calculated, so a lower one may have been missed. Only the nearest neighbours are listed, so longer bonds may be left out."]}, "run_times": {"this_property": ["Our DFT code, r²SCAN single point (24 atoms, 25 k-points): 24 s on 4 vCPUs (AMD EPYC).", "Our DFT code, HSE06 single point (24 atoms, 32 k-points): 2.3 min on 32 vCPUs (AMD EPYC).", "Our DFT code, r²SCAN single point with band energies (24 atoms, 48 k-points, bands at 4 k-points): 37 s on 4 vCPUs (AMD EPYC).", "Our DFT code, r²SCAN DFPT Γ-point phonons, permittivity and Born charges with their ground state (24 atoms, 48 k-points, further k-points of its own for the field's response): 6.1 min on 16 vCPUs (AMD EPYC).", "pydefect, finite-size charge corrections, 14 runs: 2 to 4 s each on 4 vCPUs (AMD EPYC), summing to 35 s.", "Its runs, timed or not, include those on the perfect crystal, and any on an element, but not those behind its hull of competing phases."]}}